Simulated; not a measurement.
{"formula": "Pt2Se3S", "space_group": "P-3m1", "property": "lattice thermal conductivity", "of": {"temperature_K": 600}, "method": {"name": "the phonons' Boltzmann equation with three-phonon, four-phonon and isotope scattering but none by electrons, and wave-like tunnelling between branches, on forces from r²SCAN+rVV10", "program": "The DFT code, phono3py 4.13 and FourPhonon 1.3, with our own scripts for the force constants", "known_error": "In our test of r²SCAN+rVV10 near 300 K on 14 crystals of layers or chains, and none of molecules, it was typically a factor of 1.4 from the measured value, and mostly too high. None of those was a metal or a magnet, or held hydrogen."}, "notes": ["Se and S are ordered here on sites with like surroundings, over which a real sample may mix them at random. The conductivity is the ordered model's. Scattering by disorder is left out, so the disordered alloy's may be several times lower, above all where it mixes unlike masses.", "The conductivity is a mean over directions, for the perfect lattice as it is at 0 K, whether or not that survives to this temperature.", "The force constants were fitted to the forces in 90 randomly displaced supercells, without the long-range forces of Born charges, for which the crystal's gap in r²SCAN+rVV10 is too narrow.", "Across weak bonds the value is the least sure: in three layered crystals, other random supercells moved it by 11 to 24%, and the ratio of the best direction to the worst by up to 37%.", "The strongest bonds set the cubic forces' share, which says little of a loosely held atom.", "The carriers' medians are weighted by the heat that each mode carries, and that of the free path needn't be the product of the other two. These medians follow whichever modes still carry the heat, so more scattering can raise them.", "The carriers' speed along a direction is only its part that way, and the figures that name no direction are of the mean.", "Branches are counted from the lowest at each wavevector.", "The phonons' mesh has 891 wavevectors, and a listed mode's share of the heat is that of all its equivalent wavevectors together. The modes nearest Γ also stand for the longer waves that the mesh misses, so their shares, and those of the lowest frequencies, depend on the mesh.", "Tunnelling between branches is in the conductivity, and is left out of the shares of the heat and of the medians.", "As calculated, the crystal has no gap, or one of under 0.1 eV. Heat that electrons carry, which is most of a good metal's, is left out, and so is their scattering of phonons.", "An element's sites are numbered in the order in which the structure lists them.", "The heat capacity and the diffusivity too are the vibrations' alone.", "Wavevectors q are in the reciprocal axes of the conventional cell.", "The values leave out spin–orbit coupling."], "caution": "The crystal's structure or ground state is in some doubt; see the notes after the results.", "structure": {"cell": {"a": 7.353, "c": 5.3}, "sites": [["Pt", "1a", 0, 0, 0], ["Pt", "3e", 0.5, 0, 0], ["Se", "6i", 0.166, 0.834, 0.2529], ["S", "2d", "1/3", "2/3", 0.7886]], "relaxed_in": "r²SCAN+rVV10", "starting_structure": "a calculated one from the Alexandria database"}, "values": {"conductivity_W_per_m_K": 16, "conductivity_by_axis_W_per_m_K": {"a": 23, "b": 23, "c": 1.5}, "isotopically_pure_conductivity_W_per_m_K": 16, "conductivity_in_100_nm_grains_W_per_m_K": 9.3, "conductivity_by_axis_within_one_100_nm_grain_W_per_m_K": {"a": 14, "b": 14, "c": 0.78}, "frequency_below_which_heat_is_carried_in_100_nm_grains_cm-1": {"50%": 69, "90%": 130}, "percent_of_heat_by_the_lowest_three_branches_in_100_nm_grains": 50, "lattice_thermal_diffusivity_mm2_per_s": 8.0, "isochoric_heat_capacity_MJ_per_m3_K": 1.96, "heat_carriers": {"median_free_path_nm": 53, "median_speed_km_per_s": 2.4, "median_lifetime_ps": 19, "percent_of_heat_capacity_that_carries_half_the_heat": 3.8}, "heat_carriers_along_the_best_direction": {"median_speed_km_per_s": 2.1, "median_lifetime_ps": 19, "percent_of_heat_capacity_that_carries_half_the_heat": 2.4}, "heat_carriers_along_the_worst_direction": {"median_speed_km_per_s": 0.68, "median_lifetime_ps": 28, "percent_of_heat_capacity_that_carries_half_the_heat": 0.57}, "frequency_below_which_heat_is_carried_cm-1": {"50%": 58, "90%": 115}, "percent_of_heat_by_frequency_cm-1": {"0 to 20": 5, "20 to 40": 20, "40 to 60": 26, "60 to 80": 21, "80 to 100": 13, "100 to 120": 6, "120 to 140": 4, "over 140": 5}, "percent_of_heat_by_branch": {"1": 9, "2": 23, "3": 29, "4": 11, "5": 7, "6": 2, "7 to 36": 18}, "modes_that_carry_the_most_heat": [{"branch": 3, "at": "q = (1/9, 0, 0)", "equivalent_wavevectors": 6, "frequency_cm-1": 26, "speed_km_per_s": 4.5, "lifetime_ps": 100, "percent_of_heat": 3.2}, {"branch": 3, "at": "q = (1/9, 0, 1/11)", "equivalent_wavevectors": 6, "frequency_cm-1": 26, "speed_km_per_s": 4.1, "lifetime_ps": 140, "percent_of_heat": 3.2}, {"branch": 3, "at": "q = (1/9, 1/9, 1/11)", "equivalent_wavevectors": 12, "frequency_cm-1": 46, "speed_km_per_s": 4.2, "lifetime_ps": 44, "percent_of_heat": 1.7}, {"branch": 3, "at": "q = (1/9, 1/9, 0)", "equivalent_wavevectors": 6, "frequency_cm-1": 45, "speed_km_per_s": 4.3, "lifetime_ps": 57, "percent_of_heat": 1.3}, {"branch": 2, "at": "q = (0, 1/9, 1/11)", "equivalent_wavevectors": 6, "frequency_cm-1": 15, "speed_km_per_s": 2.3, "lifetime_ps": 180, "percent_of_heat": 1.3}, {"branch": 3, "at": "q = (0, 1/9, 1/11)", "equivalent_wavevectors": 6, "frequency_cm-1": 30, "speed_km_per_s": 4.2, "lifetime_ps": 40, "percent_of_heat": 1.0}, {"branch": 2, "at": "q = (1/9, 0, 0)", "equivalent_wavevectors": 6, "frequency_cm-1": 16, "speed_km_per_s": 2.8, "lifetime_ps": 83, "percent_of_heat": 1.0}, {"branch": 3, "at": "q = (2/9, 0, 1/11)", "equivalent_wavevectors": 6, "frequency_cm-1": 51, "speed_km_per_s": 4.3, "lifetime_ps": 45, "percent_of_heat": 0.9}], "heat_capacity_weighted_anharmonic_linewidth_percent_of_frequency": 0.77, "cubic_forces_at_classical_thermal_displacements_percent_of_harmonic": 20, "four_phonon_percent_of_heat_carrying_phonons_scattering": 9, "tunnelling_percent_of_conductivity": 2}, "ground_state": {"method": "r²SCAN+rVV10", "program": "dft", "energy_above_hull_meV_per_atom": 4, "magnetic_order": "none"}, "notes_on_the_results": {"notes": ["The conductivity would be 13% higher without four-phonon scattering, and 16% lower in the relaxation-time approximation.", "Our own correction for the longest sound waves, which phono3py's mesh samples poorly, gives 5% of the conductivity.", "The grains' walls are taken to scatter every phonon. The conductivity in grains includes 0.34 W/(m K) of tunnelling, which was calculated again with the walls' scattering added to the modes' widths. The values by axis within one grain include tunnelling.", "By the fitted force constants, the lowest optical mode at Γ is 93 cm⁻¹, with 69% of its kinetic energy on Pt (47% on Pt1 and 22% on Pt2) and 29% on Se; and the lowest mode of the waves that double the cell, at A, is 30 cm⁻¹, moving the atoms mostly perpendicular to c, with 63% of its kinetic energy on Pt (47% on Pt2 and 16% on Pt1) and 32% on Se. Under 40 cm⁻¹ the fit can be off by tens of cm⁻¹, and can hide a weak instability. A mode can be low because its atoms are heavy, so these shares needn't show which atom is held most loosely.", "A separate calculation of its harmonic spectrum, by frozen waves, found no imaginary mode at its own wavevectors.", "The remaining notes are on the crystal's structure and ground state.", "In r²SCAN+rVV10, a gap as narrow as this crystal's is often half the real one, or less."]}, "run_times": {"this_property": ["Drawing of randomly displaced supercells: 1 s on 4 vCPUs (AMD EPYC).", "r²SCAN+rVV10 single point, 94 runs: from 20 s (36 atoms, 24 k-points) to 95 s (60 atoms, 36 k-points) on 16 vCPUs (AMD EPYC), summing to 61 min.", "phono3py and FourPhonon, phonon Boltzmann transport with three-phonon scattering and randomly sampled four-phonon processes, after a fit of force constants to given forces (12 atoms, 891 three-phonon q-points): 3.3 min on 16 vCPUs (AMD EPYC).", "Together these used 17 vCPU-hours."]}}